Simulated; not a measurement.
{"formula": "K2SrCl4", "space_group": "Pbam", "property": "orbital make-up of the electronic states", "method": {"name": "r²SCAN+rVV10, with Löwdin's projections of the states", "program": "our DFT code", "known_error": "In our tests on 61 crystals, our DFT code and VASP agreed within 0.05 eV on a centre and 1 point on a share nine times in ten, but another choice of orbitals often changes a share by 10 to 60% of itself, and typically moves a centre by 0.1 eV, or by 0.3 for an early metal's d and 0.7 for a metal's p."}, "notes": ["Our DFT code projects the states on free atoms' orbitals, made orthogonal by Löwdin's method, and our own script averages over energy, so counts and shares are approximate.", "A shell's centre is the mean energy of the middle 80% of its filled states, over all its element's atoms, and its marks are the means around their 10% and 90% points. Its count includes its share of the bonds, so a formally empty shell has one too.", "Energies are from the valence-band top, and states are counted down to −17 eV. A shell may have gaps between its marks, so its centre is a mean and needn't be a level. Weight in a distant band can pull a mark far out, and the centre too.", "The shares of the highest filled and the lowest empty state are means over any states that are degenerate with them. Those within 0.3 eV can differ, since a flatter band nearby can outweigh that state.", "The empty d shell of Sr is projected on for the shares, and not for the counts.", "The d shell of Sr is wide enough to take in part of the neighbours' states, so its weight in the filled states can be too high.", "The remaining notes are on the crystal's structure and ground state.", "The gap of a halide in r²SCAN+rVV10 is typically 25 to 35% too narrow, by our tests."], "caution": "Some of these results are doubtful; see the notes after them.", "structure": {"cell": {"a": 7.689, "b": 12.565, "c": 4.438}, "sites": [["K", "4g", 0.0786, 0.3165, 0], ["Sr", "2b", 0, 0, 0.5], ["Cl", "4g", 0.2336, 0.0474, 0], ["Cl", "4h", 0.1426, 0.7913, 0.5]], "relaxed_in": "r²SCAN+rVV10", "starting_structure": "a calculated one from the Alexandria database"}, "values": {"filled_shells": {"K 3p": {"electrons_per_atom": 6.0, "centre_eV": -10.9, "lower_mark_eV": -11.0, "upper_mark_eV": -10.8}, "Cl 3p": {"electrons_per_atom": 5.8, "centre_eV": -0.74, "lower_mark_eV": -1.4, "upper_mark_eV": -0.2}}, "shares_within_0.3_eV_of_the_valence_band_top_percent": {"Cl 3p": 98, "the rest": 1}, "shares_within_0.3_eV_of_the_conduction_band_bottom_percent": {"Sr 4d": 9, "Cl 3p": 2, "the rest": 89}, "shares_of_the_highest_filled_state_percent": {"Cl 3p": 99, "the rest": 1}, "shares_of_the_lowest_empty_state_percent": {"Sr 4d": 7, "the rest": 93}}, "ground_state": {"method": "r²SCAN+rVV10", "program": "our DFT code", "energy_above_hull_meV_per_atom": 18, "magnetic_order": "none"}, "notes_on_the_results": {"notes": ["The highest energy at which K 3p holds most of the states is −10.71 eV, and the next band begins 8.95 eV above that.", "The rest of the states lies in shells that aren't named, such as most elements' outer s, or in no orbital, as between the atoms. At the conduction-band bottom it is so large that the named shells are a poor description. Most metals' empty p shells aren't projected on, so their neighbours' counts and shares take in part of that weight.", "The remaining notes are on the crystal's structure and ground state.", "Another structure of this formula, one from the Materials Project in space group Cc, lies 7 meV per atom below the crystal."]}, "run_times": {"this_property": ["Our DFT code, r²SCAN+rVV10 single point with density of states, 2 runs (14 atoms, 72 k-points, 520-point k-mesh for the density of states): 34 to 47 s each on 16 vCPUs.", "Of these, the runs added for the analysis of the shells (methods run: r²SCAN+rVV10) used 13 vCPU-minutes.", "Of these, the runs added for the analysis of the band edges (methods run: r²SCAN+rVV10) used 9.1 vCPU-minutes.", "A calculation may also rest on runs that weren't added for it."]}}